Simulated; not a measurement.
{"series": "Core levels of the products of the adsorption of TiBr4 on the close-packed faces of bare metals", "what_changes": "the metal", "about": "These values are gathered from the members' own records, and the series may have further members that aren't given here. A pair of members is compared in the methods that have both. The methods disagree on it if two put it in opposite orders, each by more than any stated margin, and it's otherwise too close to tell if one is within that margin. Signs are counted likewise. A percentage is null where the mean size is within the margin. Agreement between methods doesn't show that they're right.", "quantities": [{"quantity": "Ti 2p3/2 binding energy from the Fermi level, in eV", "methods_and_checks": ["Plane-wave PAW DFT in VASP 6.6.1, as the difference of total energies with and without a core hole, corrected on a surface for the hole's periodic images. Each functional takes the same structure, which r²SCAN+rVV10 in our DFT code relaxed, mostly from a learned potential's proposal. Each element's binding energies are tied to one measured line, so the functionals' agreement on their size shows little, and it's their changes between members that test them. The runs have a frozen core, and on our test molecules r²SCAN's 2p shifts of Al, Si, P and S were on average 6 to 7% larger than all-electron PySCF's, by up to 0.6 eV, and some metals' were off by as large a share or more. A small shift whose initial- and final-state parts nearly cancel can be off by a larger one. A member with unlike atoms of an element gives the sort that its note names. Unless the quantity names an element, that atom can be of another element from one member to the next, as the one that binds comes first. Outside metals each face has its own zero, its vacuum level, so a change of binding energy between faces includes that of their potentials, and spectra wouldn't show it as it stands. Members can differ in their site and coverage, and their own records have the known errors."], "members": [{"member": "bare Mo(110)", "note": "2p3/2 of Ti in Br4Ti, bonded to 4 Br, and to 4 Mo of the surface; its own record has a doubt; its sort is unchecked against measurements. The runs have no spin, and for such a Ti cases with and without spin compare poorly.", "RPBE": 454.18, "PBEsol": 454.18}, {"member": "bare W(110)", "note": "2p3/2 of Ti in Br2Ti, bonded to 2 Br, and to 4 W of the surface; its own record has a doubt; its sort is unchecked against measurements. The runs have no spin, and for such a Ti cases with and without spin compare poorly.", "RPBE": 454.15, "PBEsol": 454.15}]}, {"quantity": "shift from free TiBr4's Ti bonded to 4 Br, in eV", "methods_and_checks": ["Plane-wave PAW DFT in VASP 6.6.1, as the difference of total energies with and without a core hole, corrected on a surface for the hole's periodic images. Each functional takes the same structure, which r²SCAN+rVV10 in our DFT code relaxed, mostly from a learned potential's proposal. Each element's binding energies are tied to one measured line, so the functionals' agreement on their size shows little, and it's their changes between members that test them. The runs have a frozen core, and on our test molecules r²SCAN's 2p shifts of Al, Si, P and S were on average 6 to 7% larger than all-electron PySCF's, by up to 0.6 eV, and some metals' were off by as large a share or more. A small shift whose initial- and final-state parts nearly cancel can be off by a larger one. A member with unlike atoms of an element gives the sort that its note names. Unless the quantity names an element, that atom can be of another element from one member to the next, as the one that binds comes first. Outside metals each face has its own zero, its vacuum level, so a change of binding energy between faces includes that of their potentials, and spectra wouldn't show it as it stands. Members can differ in their site and coverage, and their own records have the known errors."], "members": [{"member": "bare Mo(110)", "note": "2p3/2 of Ti in Br4Ti, bonded to 4 Br, and to 4 Mo of the surface; counted from free TiBr4's Ti bonded to 4 Br; its own record has a doubt; its sort is unchecked against measurements. The runs have no spin, and for such a Ti cases with and without spin compare poorly.", "RPBE": -5.12, "PBEsol": -4.84}, {"member": "bare W(110)", "note": "2p3/2 of Ti in Br2Ti, bonded to 2 Br, and to 4 W of the surface; counted from free TiBr4's Ti bonded to 4 Br; its own record has a doubt; its sort is unchecked against measurements. The runs have no spin, and for such a Ti cases with and without spin compare poorly.", "RPBE": -4.91, "PBEsol": -4.69}]}, {"quantity": "Br 3d5/2 binding energy from the Fermi level, in eV", "methods_and_checks": ["Plane-wave PAW DFT in VASP 6.6.1, as the difference of total energies with and without a core hole, corrected on a surface for the hole's periodic images. Each functional takes the same structure, which r²SCAN+rVV10 in our DFT code relaxed, mostly from a learned potential's proposal. Each element's binding energies are tied to one measured line, so the functionals' agreement on their size shows little, and it's their changes between members that test them. The runs have a frozen core, and on our test molecules r²SCAN's 2p shifts of Al, Si, P and S were on average 6 to 7% larger than all-electron PySCF's, by up to 0.6 eV, and some metals' were off by as large a share or more. A small shift whose initial- and final-state parts nearly cancel can be off by a larger one. A member with unlike atoms of an element gives the sort that its note names. Unless the quantity names an element, that atom can be of another element from one member to the next, as the one that binds comes first. Outside metals each face has its own zero, its vacuum level, so a change of binding energy between faces includes that of their potentials, and spectra wouldn't show it as it stands. Members can differ in their site and coverage, and their own records have the known errors."], "members": [{"member": "bare Mo(110)", "note": "3d5/2 of Br in Br4Ti, bonded to Ti, and to 3 Mo of the surface; its sort is unchecked against measurements", "r²SCAN": 69.88, "RPBE": 69.91, "PBEsol": 69.9}, {"member": "bare W(110)", "note": "3d5/2 of Br, bonded to 3 W of the surface; its sort is unchecked against measurements", "r²SCAN": 69.93, "RPBE": 69.98, "PBEsol": 69.97}], "agreement": {"margin": 0.1, "all methods": {"on_each_member's_sign": {"agree": 2, "disagree": 0}, "on_each_pair's_order": {"agree": 0, "disagree": 0, "too_close_to_tell": 1}}, "RPBE against r²SCAN": {"on_each_member's_sign": {"agree": 2, "disagree": 0}, "on_each_pair's_order": {"agree": 0, "disagree": 0, "too_close_to_tell": 1}, "mean_difference": 0.04, "mean_absolute_difference_as_percent_of_the_mean_size": 0.1, "mean_absolute_difference_in_changes_between_members_as_percent_of_their_mean_size": null}, "PBEsol against r²SCAN": {"on_each_member's_sign": {"agree": 2, "disagree": 0}, "on_each_pair's_order": {"agree": 0, "disagree": 0, "too_close_to_tell": 1}, "mean_difference": 0.03, "mean_absolute_difference_as_percent_of_the_mean_size": 0.0, "mean_absolute_difference_in_changes_between_members_as_percent_of_their_mean_size": null}}}, {"quantity": "shift from free TiBr4's Br bonded to Ti, in eV", "methods_and_checks": ["Plane-wave PAW DFT in VASP 6.6.1, as the difference of total energies with and without a core hole, corrected on a surface for the hole's periodic images. Each functional takes the same structure, which r²SCAN+rVV10 in our DFT code relaxed, mostly from a learned potential's proposal. Each element's binding energies are tied to one measured line, so the functionals' agreement on their size shows little, and it's their changes between members that test them. The runs have a frozen core, and on our test molecules r²SCAN's 2p shifts of Al, Si, P and S were on average 6 to 7% larger than all-electron PySCF's, by up to 0.6 eV, and some metals' were off by as large a share or more. A small shift whose initial- and final-state parts nearly cancel can be off by a larger one. A member with unlike atoms of an element gives the sort that its note names. Unless the quantity names an element, that atom can be of another element from one member to the next, as the one that binds comes first. Outside metals each face has its own zero, its vacuum level, so a change of binding energy between faces includes that of their potentials, and spectra wouldn't show it as it stands. Members can differ in their site and coverage, and their own records have the known errors."], "members": [{"member": "bare Mo(110)", "note": "3d5/2 of Br in Br4Ti, bonded to Ti, and to 3 Mo of the surface; counted from free TiBr4's Br bonded to Ti; its sort is unchecked against measurements", "r²SCAN": -1.53, "RPBE": -1.59, "PBEsol": -1.4}, {"member": "bare W(110)", "note": "3d5/2 of Br, bonded to 3 W of the surface; counted from free TiBr4's Br bonded to Ti; its sort is unchecked against measurements", "r²SCAN": -1.2, "RPBE": -1.28, "PBEsol": -1.16}], "agreement": {"margin": 0.1, "all methods": {"on_each_member's_sign": {"agree": 2, "disagree": 0}, "on_each_pair's_order": {"agree": 1, "disagree": 0}}, "RPBE against r²SCAN": {"on_each_member's_sign": {"agree": 2, "disagree": 0}, "on_each_pair's_order": {"agree": 1, "disagree": 0}, "mean_difference": -0.07, "mean_absolute_difference_as_percent_of_the_mean_size": 5.1, "mean_absolute_difference_in_changes_between_members_as_percent_of_their_mean_size": 6.1}, "PBEsol against r²SCAN": {"on_each_member's_sign": {"agree": 2, "disagree": 0}, "on_each_pair's_order": {"agree": 1, "disagree": 0}, "mean_difference": 0.085, "mean_absolute_difference_as_percent_of_the_mean_size": 6.2, "mean_absolute_difference_in_changes_between_members_as_percent_of_their_mean_size": 27.3}}}, {"quantity": "shift from the substrate's own line, of a surface atom that the species has changed, in eV", "methods_and_checks": ["Plane-wave PAW DFT in VASP 6.6.1, as the difference of total energies with and without a core hole, corrected on a surface for the hole's periodic images. Each functional takes the same structure, which r²SCAN+rVV10 in our DFT code relaxed, mostly from a learned potential's proposal. Each element's binding energies are tied to one measured line, so the functionals' agreement on their size shows little, and it's their changes between members that test them. The runs have a frozen core, and on our test molecules r²SCAN's 2p shifts of Al, Si, P and S were on average 6 to 7% larger than all-electron PySCF's, by up to 0.6 eV, and some metals' were off by as large a share or more. A small shift whose initial- and final-state parts nearly cancel can be off by a larger one. A member with unlike atoms of an element gives the sort that its note names. Unless the quantity names an element, that atom can be of another element from one member to the next, as the one that binds comes first. Outside metals each face has its own zero, its vacuum level, so a change of binding energy between faces includes that of their potentials, and spectra wouldn't show it as it stands. Members can differ in their site and coverage, and their own records have the known errors."], "members": [{"member": "bare Mo(110)", "note": "3d5/2 of surface Mo bonded to 10 Mo, and to Ti and Br of the species; its sort is unchecked against measurements", "r²SCAN": -0.24, "RPBE": -0.25, "PBEsol": -0.25}, {"member": "bare W(110)", "note": "4f7/2 of surface W bonded to 10 W, and to Ti and Br of the species; its sort is unchecked against measurements", "r²SCAN": -0.31, "RPBE": -0.28, "PBEsol": -0.27}], "agreement": {"margin": 0.1, "all methods": {"on_each_member's_sign": {"agree": 2, "disagree": 0}, "on_each_pair's_order": {"agree": 0, "disagree": 0, "too_close_to_tell": 1}}, "RPBE against r²SCAN": {"on_each_member's_sign": {"agree": 2, "disagree": 0}, "on_each_pair's_order": {"agree": 0, "disagree": 0, "too_close_to_tell": 1}, "mean_difference": 0.01, "mean_absolute_difference_as_percent_of_the_mean_size": 7.3, "mean_absolute_difference_in_changes_between_members_as_percent_of_their_mean_size": null}, "PBEsol against r²SCAN": {"on_each_member's_sign": {"agree": 2, "disagree": 0}, "on_each_pair's_order": {"agree": 0, "disagree": 0, "too_close_to_tell": 1}, "mean_difference": 0.015, "mean_absolute_difference_as_percent_of_the_mean_size": 9.1, "mean_absolute_difference_in_changes_between_members_as_percent_of_their_mean_size": null}}}]}